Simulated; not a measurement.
{"formula": "NiPt3", "space_group": "P4/mmm", "property": "dilute substitutional solute", "of": {"solute": "Si"}, "method": {"name": "r²SCAN supercell, relaxed in a fixed cell and corrected for its strain", "program": "dft", "known_error": "In pure non-magnetic metals, plain r²SCAN missed 22 measured heats of solution by 0.13 eV on average and up to 0.5, 32 changes of volume by 0.6 Å³ and up to 3.8, with transition metals' the worst, and 18 bindings with a vacancy by 0.07 eV and up to 0.2, and all three heats at saturation were 0.3 to 0.7 eV too high; no compound was checked; no magnet was checked in this functional."}, "notes": ["One atom of Si took the place of one of Ni or Pt in a ferromagnetic supercell of 48 atoms that repeats every 9.3 Å, and the atoms were relaxed in the fixed cell. Each of three unlike sites was calculated.", "An element's sites are numbered in the order in which the structure lists them.", "The values leave out spin–orbit coupling.", "The remaining notes are on the crystal's structure and ground state.", "r²SCAN can give a metal moments that are too large, or that the real one lacks, and can choose the wrong order."], "structure": {"cell": {"a": 2.744, "c": 7.564}, "sites": [["Ni", "1a", 0, 0, 0], ["Pt", "1b", 0, 0, 0.5], ["Pt", "2h", 0.5, 0.5, 0.2284]], "relaxed_in": "r²SCAN", "starting_structure": "a calculated one from the Alexandria database"}, "values": {"replaces": "Ni", "heat_of_solution_from_its_element_eV": -1.9, "chemical_potential_of_the_replaced_atom_for_that_heat_from_its_element_eV": -0.31, "heat_of_solution_at_saturation_eV": 0.44, "change_of_volume_Å3_per_solute_atom": 0.2}, "ground_state": {"method": "r²SCAN", "program": "dft", "energy_above_hull_meV_per_atom": 3, "magnetic_order": "ferromagnetic"}, "notes_on_the_results": {"notes": ["Its heat of solution on Ni is −1.90 eV, counted from Si (space group Fd-3m), so dissolving it gives off heat. That is for the growth of the host that favours the solute most, with a chemical potential, counted from the element at 0 K, of −0.31 eV for Ni, in equilibrium with solid NiPt₂ from Alexandria and solid Ni₂Pt₇ from Alexandria. The heat would be −1.03 eV on Pt2 and −0.87 eV on Pt1, in the growth that favours each. At saturation the heat on Ni is 0.44 eV, with chemical potentials, counted from the elements at 0 K, of −2.34 eV for Si and −0.31 eV for Ni, in equilibrium with solid NiPt₂ from Alexandria, solid Ni₂Pt₇ from Alexandria and solid Pt₅Si₂ from our own calculations. That heat depends on how stable solid NiPt₂, solid Ni₂Pt₇ and solid Pt₅Si₂ really are, for which only a predicted structure was used. The higher the heat at saturation, the less dissolves.", "With the Si on Ni, relaxing moves the nearest atoms: 8 Pt by 0.05 Å inwards; 4 Ni by 0.07 Å outwards. The Si stays on the site, and as nearest neighbours has 8 Pt at 2.55 Å and 4 Ni at 2.82 Å. By the cell's stress and the host's bulk modulus, each atom of Si would hardly change the crystal's volume, by 0.2 Å³. The Si has next to no moment. It changes the crystal's net moment by −2.94 μB.", "On Pt2 the Si would change the volume by −2.1 Å³, and has 8 Pt at 2.57 to 2.70 Å and 4 Ni at 2.80 Å. On Pt1 it would change the volume by −2.4 Å³, and has 12 Pt at 2.59 to 2.84 Å.", "No site between the atoms was calculated. Each cell was relaxed again after the Si had been pushed 0.3 Å off its place, so that no symmetry could hold it. That gained no more than 0.02 eV. A lower form may still have been missed. Zero-point motion and the entropy of vibrations are left out."]}, "run_times": {"this_property": ["Choice of a supercell: 3 s on 16 vCPUs (AMD EPYC).", "r²SCAN single point (4 atoms, 2,592 k-points, spin-polarised): 53 s on 4 vCPUs (AMD EPYC).", "r²SCAN single point, 2 runs (4 atoms, 2,592 k-points, spin-polarised): 48 to 60 s each on 4 vCPUs (AMD EPYC).", "r²SCAN single point, 3 runs (48 atoms, 6×6×6 k-mesh, spin-polarised): 4.4 to 8.4 min each on 16 vCPUs (AMD EPYC), summing to 19 min.", "r²SCAN relaxation in a fixed cell, 9 runs (48 atoms, 24 k-points, spin-polarised): from 60 s (4 steps) to 3.4 min (6 steps) on 16 vCPUs (AMD EPYC), summing to 16 min.", "Together these used 9.6 vCPU-hours.", "Its runs, timed or not, include those on the perfect crystal, but not any shared ones behind its elements' energies and its competing phases."]}}